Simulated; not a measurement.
{"series": "Ga on Zn in MgZnO₂", "what_changes": "the dopant's concentration, and with it the shape of its ordered array", "about": "These values are gathered from the members' own records, and the series may have further members that aren't given here. A pair of members is compared in the methods that have both. The methods disagree on it if two put it in opposite orders, each by more than any stated margin, and it's otherwise too close to tell if one is within that margin. Signs are counted likewise. A percentage is null where the mean size is within the margin. Agreement between methods doesn't show that they're right.", "quantities": [{"quantity": "free electrons for each dopant, with holes negative", "methods_and_checks": ["Plane-wave PAW calculations in VASP 6.6.1 (our patched build) of ordered supercells with the undoped lattice, on r²SCAN's structures (with rVV10 in a layered host), with no spin–orbit coupling. Our own script unfolds their bands onto the host's."], "members": [{"member": "3.12% of the Zn sites (6.6×10²⁰ cm⁻³)", "r²SCAN": 1.0, "TASK": 1.0, "LAK": 1.0}, {"member": "6.25% of the Zn sites (1.3×10²¹ cm⁻³)", "HSE06": 1.0, "r²SCAN": 1.0, "TASK": 1.0, "LAK": 1.0}, {"member": "12.5% of the Zn sites (2.6×10²¹ cm⁻³)", "HSE06": 1.0, "r²SCAN": 1.0, "TASK": 1.0, "LAK": 1.0}], "agreement": {"margin": 0.15, "all methods": {"on_each_member's_sign": {"agree": 3, "disagree": 0}, "on_each_pair's_order": {"agree": 0, "disagree": 0, "too_close_to_tell": 3}}, "TASK against r²SCAN": {"on_each_member's_sign": {"agree": 3, "disagree": 0}, "on_each_pair's_order": {"agree": 0, "disagree": 0, "too_close_to_tell": 3}, "mean_difference": 0.0, "mean_absolute_difference_as_percent_of_the_mean_size": 0.0, "mean_absolute_difference_in_changes_between_members_as_percent_of_their_mean_size": null}, "LAK against r²SCAN": {"on_each_member's_sign": {"agree": 3, "disagree": 0}, "on_each_pair's_order": {"agree": 0, "disagree": 0, "too_close_to_tell": 3}, "mean_difference": 0.0, "mean_absolute_difference_as_percent_of_the_mean_size": 0.0, "mean_absolute_difference_in_changes_between_members_as_percent_of_their_mean_size": null}, "HSE06 against r²SCAN": {"on_each_member's_sign": {"agree": 2, "disagree": 0}, "on_each_pair's_order": {"agree": 0, "disagree": 0, "too_close_to_tell": 1}, "mean_difference": 0.0, "mean_absolute_difference_as_percent_of_the_mean_size": 0.0, "mean_absolute_difference_in_changes_between_members_as_percent_of_their_mean_size": null}}}, {"quantity": "the change in the gap between the host's band edges, at the undoped lattice, in eV", "methods_and_checks": ["Plane-wave PAW calculations in VASP 6.6.1 (our patched build) of ordered supercells with the undoped lattice, on r²SCAN's structures (with rVV10 in a layered host), with no spin–orbit coupling. Our own script unfolds their bands onto the host's. None of these functionals has the carriers' dynamical screening, which narrows a real doped crystal's gap, and only the hybrid has part of their exchange. The gap's narrowing by carriers missed our check: for Si in β-Ga₂O₃ and Zn in GaAs, HSE06 gave only about 12% of that inferred from measurements, and the meta-GGAs about 5%. For 11 isovalent dopants in tetrahedral hosts and In₂O₃, HSE06's change of gap, with the lattice free, always had the measured sign, and a median error of 0.02 eV, or 18% (15 to 34% in the meta-GGAs). It missed our check on the differences between one host's dopants. The array's shape matters. For 147 dopants in two shapes of cell, scaled to one concentration, r²SCAN's change of gap differed by a median of 0.012 eV (28% of it), and for one in ten by over 0.04 eV, or more than its own size. The edges are the host's own, at Γ and at Γ, and each is the mean of any states that the dopant splits, at one k-point of the cell. Its own states, a split-off one or another valley may lie further into the gap."], "members": [{"member": "3.12% of the Zn sites (6.6×10²⁰ cm⁻³)", "r²SCAN": -0.045, "TASK": -0.098, "LAK": -0.053}, {"member": "6.25% of the Zn sites (1.3×10²¹ cm⁻³)", "HSE06": -0.213, "r²SCAN": -0.081, "TASK": -0.147, "LAK": -0.07}, {"member": "12.5% of the Zn sites (2.6×10²¹ cm⁻³)", "HSE06": -0.334, "r²SCAN": -0.098, "TASK": -0.221, "LAK": -0.079}], "agreement": {"margin": 0.01, "all methods": {"on_each_member's_sign": {"agree": 3, "disagree": 0}, "on_each_pair's_order": {"agree": 2, "disagree": 0, "too_close_to_tell": 1}}, "TASK against r²SCAN": {"on_each_member's_sign": {"agree": 3, "disagree": 0}, "on_each_pair's_order": {"agree": 3, "disagree": 0}, "mean_difference": -0.0807, "mean_absolute_difference_as_percent_of_the_mean_size": 108.0, "mean_absolute_difference_in_changes_between_members_as_percent_of_their_mean_size": 132.1}, "LAK against r²SCAN": {"on_each_member's_sign": {"agree": 3, "disagree": 0}, "on_each_pair's_order": {"agree": 2, "disagree": 0, "too_close_to_tell": 1}, "mean_difference": 0.00733, "mean_absolute_difference_as_percent_of_the_mean_size": 17.0, "mean_absolute_difference_in_changes_between_members_as_percent_of_their_mean_size": 50.9}, "HSE06 against r²SCAN": {"on_each_member's_sign": {"agree": 2, "disagree": 0}, "on_each_pair's_order": {"agree": 1, "disagree": 0}, "mean_difference": -0.184, "mean_absolute_difference_as_percent_of_the_mean_size": 205.6, "mean_absolute_difference_in_changes_between_members_as_percent_of_their_mean_size": 611.8}}}, {"quantity": "the change in the gap once the lattice is free, in eV", "methods_and_checks": ["Plane-wave PAW calculations in VASP 6.6.1 (our patched build) of ordered supercells with the undoped lattice, on r²SCAN's structures (with rVV10 in a layered host), with no spin–orbit coupling. Our own script unfolds their bands onto the host's. None of these functionals has the carriers' dynamical screening, which narrows a real doped crystal's gap, and only the hybrid has part of their exchange. The gap's narrowing by carriers missed our check: for Si in β-Ga₂O₃ and Zn in GaAs, HSE06 gave only about 12% of that inferred from measurements, and the meta-GGAs about 5%. For 11 isovalent dopants in tetrahedral hosts and In₂O₃, HSE06's change of gap, with the lattice free, always had the measured sign, and a median error of 0.02 eV, or 18% (15 to 34% in the meta-GGAs). It missed our check on the differences between one host's dopants. The array's shape matters. For 147 dopants in two shapes of cell, scaled to one concentration, r²SCAN's change of gap differed by a median of 0.012 eV (28% of it), and for one in ten by over 0.04 eV, or more than its own size. The edges are the host's own, at Γ and at Γ, and each is the mean of any states that the dopant splits, at one k-point of the cell. Its own states, a split-off one or another valley may lie further into the gap. To that is added the undoped host's change of gap, in r²SCAN, under the strain that would free the doped cell."], "members": [{"member": "3.12% of the Zn sites (6.6×10²⁰ cm⁻³)", "r²SCAN": -0.053, "TASK": -0.106, "LAK": -0.062}, {"member": "6.25% of the Zn sites (1.3×10²¹ cm⁻³)", "HSE06": -0.229, "r²SCAN": -0.097, "TASK": -0.163, "LAK": -0.086}, {"member": "12.5% of the Zn sites (2.6×10²¹ cm⁻³)", "HSE06": -0.367, "r²SCAN": -0.131, "TASK": -0.254, "LAK": -0.112}], "agreement": {"margin": 0.01, "all methods": {"on_each_member's_sign": {"agree": 3, "disagree": 0}, "on_each_pair's_order": {"agree": 3, "disagree": 0}}, "TASK against r²SCAN": {"on_each_member's_sign": {"agree": 3, "disagree": 0}, "on_each_pair's_order": {"agree": 3, "disagree": 0}, "mean_difference": -0.0807, "mean_absolute_difference_as_percent_of_the_mean_size": 86.1, "mean_absolute_difference_in_changes_between_members_as_percent_of_their_mean_size": 89.7}, "LAK against r²SCAN": {"on_each_member's_sign": {"agree": 3, "disagree": 0}, "on_each_pair's_order": {"agree": 3, "disagree": 0}, "mean_difference": 0.007, "mean_absolute_difference_as_percent_of_the_mean_size": 13.9, "mean_absolute_difference_in_changes_between_members_as_percent_of_their_mean_size": 35.9}, "HSE06 against r²SCAN": {"on_each_member's_sign": {"agree": 2, "disagree": 0}, "on_each_pair's_order": {"agree": 1, "disagree": 0}, "mean_difference": -0.184, "mean_absolute_difference_as_percent_of_the_mean_size": 161.4, "mean_absolute_difference_in_changes_between_members_as_percent_of_their_mean_size": 305.9}}}, {"quantity": "the Fermi level's depth into the conduction band, in eV", "methods_and_checks": ["Plane-wave PAW calculations in VASP 6.6.1 (our patched build) of ordered supercells with the undoped lattice, on r²SCAN's structures (with rVV10 in a layered host), with no spin–orbit coupling. Our own script unfolds their bands onto the host's. The rise of the absorption edge, or of the Fermi level over the valence edge, missed our check: for 10 donors in oxides and GaN, HSE06's was always above the measured one, by a median of 0.24 eV, or 82%, and the meta-GGAs' by 0.23 to 0.29 eV. It had the right order in 39 of the 41 pairs of one lab's samples that differ by over 0.05 eV. Between two shapes of cell, for 120 donors and acceptors in r²SCAN, the dopant's effect on the Fermi level differed by a median of 0.006 eV (2% of its depth), and for one in ten by over 0.04 eV (9%). Its effect on the mass differed by under 4% of the mass for nine in ten."], "members": [{"member": "3.12% of the Zn sites (6.6×10²⁰ cm⁻³)", "r²SCAN": 0.75, "TASK": 0.685, "LAK": 0.737}, {"member": "6.25% of the Zn sites (1.3×10²¹ cm⁻³)", "HSE06": 1.138, "r²SCAN": 1.096, "TASK": 1.023, "LAK": 1.081}, {"member": "12.5% of the Zn sites (2.6×10²¹ cm⁻³)", "HSE06": 1.672, "r²SCAN": 1.555, "TASK": 1.48, "LAK": 1.542}], "agreement": {"margin": 0.03, "all methods": {"on_each_member's_sign": {"agree": 3, "disagree": 0}, "on_each_pair's_order": {"agree": 3, "disagree": 0}}, "TASK against r²SCAN": {"on_each_member's_sign": {"agree": 3, "disagree": 0}, "on_each_pair's_order": {"agree": 3, "disagree": 0}, "mean_difference": -0.071, "mean_absolute_difference_as_percent_of_the_mean_size": 6.3, "mean_absolute_difference_in_changes_between_members_as_percent_of_their_mean_size": 1.2}, "LAK against r²SCAN": {"on_each_member's_sign": {"agree": 3, "disagree": 0}, "on_each_pair's_order": {"agree": 3, "disagree": 0}, "mean_difference": -0.0137, "mean_absolute_difference_as_percent_of_the_mean_size": 1.2, "mean_absolute_difference_in_changes_between_members_as_percent_of_their_mean_size": 0.2}, "HSE06 against r²SCAN": {"on_each_member's_sign": {"agree": 2, "disagree": 0}, "on_each_pair's_order": {"agree": 1, "disagree": 0}, "mean_difference": 0.0795, "mean_absolute_difference_as_percent_of_the_mean_size": 6.0, "mean_absolute_difference_in_changes_between_members_as_percent_of_their_mean_size": 16.3}}}, {"quantity": "the electrons' optical mass, in free electron masses", "methods_and_checks": ["Plane-wave PAW calculations in VASP 6.6.1 (our patched build) of ordered supercells with the undoped lattice, on r²SCAN's structures (with rVV10 in a layered host), with no spin–orbit coupling. Our own script unfolds their bands onto the host's. The masses missed our check against measured plasma energies: for 10 pairs of host and dopant, HSE06's median error was 32%, and the meta-GGAs' 19 to 34%. In HSE06, Mo in In₂O₃ got no mass, and counts as a miss. P in Ge was within 1%, Sn in In₂O₃ about 10% too light, C in GaAs 45% too heavy, and Nb in SrTiO₃ 65% too light. Two labs' masses for Al in ZnO themselves differ by a factor of 1.8. Between two shapes of cell, for 120 donors and acceptors in r²SCAN, the dopant's effect on the Fermi level differed by a median of 0.006 eV (2% of its depth), and for one in ten by over 0.04 eV (9%). Its effect on the mass differed by under 4% of the mass for nine in ten."], "members": [{"member": "3.12% of the Zn sites (6.6×10²⁰ cm⁻³)", "r²SCAN": 0.438, "TASK": 0.457, "LAK": 0.44}, {"member": "6.25% of the Zn sites (1.3×10²¹ cm⁻³)", "HSE06": 0.473, "r²SCAN": 0.504, "TASK": 0.512, "LAK": 0.504}, {"member": "12.5% of the Zn sites (2.6×10²¹ cm⁻³)", "HSE06": 0.55, "r²SCAN": 0.603, "TASK": 0.599, "LAK": 0.598}], "agreement": {"margin": 0.04, "all methods": {"on_each_member's_sign": {"agree": 3, "disagree": 0}, "on_each_pair's_order": {"agree": 3, "disagree": 0}}, "TASK against r²SCAN": {"on_each_member's_sign": {"agree": 3, "disagree": 0}, "on_each_pair's_order": {"agree": 3, "disagree": 0}, "mean_difference": 0.00767, "mean_absolute_difference_as_percent_of_the_mean_size": 2.0, "mean_absolute_difference_in_changes_between_members_as_percent_of_their_mean_size": 13.9}, "LAK against r²SCAN": {"on_each_member's_sign": {"agree": 3, "disagree": 0}, "on_each_pair's_order": {"agree": 3, "disagree": 0}, "mean_difference": -0.001, "mean_absolute_difference_as_percent_of_the_mean_size": 0.5, "mean_absolute_difference_in_changes_between_members_as_percent_of_their_mean_size": 4.2}, "HSE06 against r²SCAN": {"on_each_member's_sign": {"agree": 2, "disagree": 0}, "on_each_pair's_order": {"agree": 1, "disagree": 0}, "mean_difference": -0.042, "mean_absolute_difference_as_percent_of_the_mean_size": 7.6, "mean_absolute_difference_in_changes_between_members_as_percent_of_their_mean_size": 22.2}}}, {"quantity": "the electrons' optical mass over that of the undoped host's rigid bands with as many, less one, in %", "methods_and_checks": ["Plane-wave PAW calculations in VASP 6.6.1 (our patched build) of ordered supercells with the undoped lattice, on r²SCAN's structures (with rVV10 in a layered host), with no spin–orbit coupling. Our own script unfolds their bands onto the host's. Between two shapes of cell, for 120 donors and acceptors in r²SCAN, the dopant's effect on the Fermi level differed by a median of 0.006 eV (2% of its depth), and for one in ten by over 0.04 eV (9%). Its effect on the mass differed by under 4% of the mass for nine in ten."], "members": [{"member": "3.12% of the Zn sites (6.6×10²⁰ cm⁻³)", "r²SCAN": 0.0, "TASK": 0.0, "LAK": 0.0}, {"member": "6.25% of the Zn sites (1.3×10²¹ cm⁻³)", "HSE06": -3.0, "r²SCAN": 0.0, "TASK": -1.0, "LAK": 0.0}, {"member": "12.5% of the Zn sites (2.6×10²¹ cm⁻³)", "HSE06": -4.0, "r²SCAN": 0.0, "TASK": 0.0, "LAK": 0.0}], "agreement": {"margin": 8.0, "all methods": {"on_each_member's_sign": {"agree": 0, "disagree": 0, "too_close_to_tell": 3}, "on_each_pair's_order": {"agree": 0, "disagree": 0, "too_close_to_tell": 3}}, "TASK against r²SCAN": {"on_each_member's_sign": {"agree": 0, "disagree": 0, "too_close_to_tell": 3}, "on_each_pair's_order": {"agree": 0, "disagree": 0, "too_close_to_tell": 3}, "mean_difference": -0.333, "mean_absolute_difference_as_percent_of_the_mean_size": null, "mean_absolute_difference_in_changes_between_members_as_percent_of_their_mean_size": null}, "LAK against r²SCAN": {"on_each_member's_sign": {"agree": 0, "disagree": 0, "too_close_to_tell": 3}, "on_each_pair's_order": {"agree": 0, "disagree": 0, "too_close_to_tell": 3}, "mean_difference": 0.0, "mean_absolute_difference_as_percent_of_the_mean_size": null, "mean_absolute_difference_in_changes_between_members_as_percent_of_their_mean_size": null}, "HSE06 against r²SCAN": {"on_each_member's_sign": {"agree": 0, "disagree": 0, "too_close_to_tell": 2}, "on_each_pair's_order": {"agree": 0, "disagree": 0, "too_close_to_tell": 1}, "mean_difference": -3.5, "mean_absolute_difference_as_percent_of_the_mean_size": null, "mean_absolute_difference_in_changes_between_members_as_percent_of_their_mean_size": null}}}, {"quantity": "the rise of the vertical absorption edge with electrons, at the undoped lattice, in eV", "methods_and_checks": ["Plane-wave PAW calculations in VASP 6.6.1 (our patched build) of ordered supercells with the undoped lattice, on r²SCAN's structures (with rVV10 in a layered host), with no spin–orbit coupling. Our own script unfolds their bands onto the host's. None of these functionals has the carriers' dynamical screening, which narrows a real doped crystal's gap, and only the hybrid has part of their exchange. The rise of the absorption edge, or of the Fermi level over the valence edge, missed our check: for 10 donors in oxides and GaN, HSE06's was always above the measured one, by a median of 0.24 eV, or 82%, and the meta-GGAs' by 0.23 to 0.29 eV. It had the right order in 39 of the 41 pairs of one lab's samples that differ by over 0.05 eV."], "members": [{"member": "3.12% of the Zn sites (6.6×10²⁰ cm⁻³)", "r²SCAN": 0.71, "TASK": 0.592, "LAK": 0.687}, {"member": "6.25% of the Zn sites (1.3×10²¹ cm⁻³)", "HSE06": 0.938, "r²SCAN": 1.025, "TASK": 0.883, "LAK": 1.019}, {"member": "12.5% of the Zn sites (2.6×10²¹ cm⁻³)", "HSE06": 1.358, "r²SCAN": 1.473, "TASK": 1.274, "LAK": 1.476}], "agreement": {"margin": 0.03, "all methods": {"on_each_member's_sign": {"agree": 3, "disagree": 0}, "on_each_pair's_order": {"agree": 3, "disagree": 0}}, "TASK against r²SCAN": {"on_each_member's_sign": {"agree": 3, "disagree": 0}, "on_each_pair's_order": {"agree": 3, "disagree": 0}, "mean_difference": -0.153, "mean_absolute_difference_as_percent_of_the_mean_size": 14.3, "mean_absolute_difference_in_changes_between_members_as_percent_of_their_mean_size": 10.6}, "LAK against r²SCAN": {"on_each_member's_sign": {"agree": 3, "disagree": 0}, "on_each_pair's_order": {"agree": 3, "disagree": 0}, "mean_difference": -0.00867, "mean_absolute_difference_as_percent_of_the_mean_size": 1.0, "mean_absolute_difference_in_changes_between_members_as_percent_of_their_mean_size": 3.4}, "HSE06 against r²SCAN": {"on_each_member's_sign": {"agree": 2, "disagree": 0}, "on_each_pair's_order": {"agree": 1, "disagree": 0}, "mean_difference": -0.101, "mean_absolute_difference_as_percent_of_the_mean_size": 8.1, "mean_absolute_difference_in_changes_between_members_as_percent_of_their_mean_size": 6.3}}}, {"quantity": "the lattice's mean linear strain over the dopants' density, in Å³", "methods_and_checks": ["r²SCAN in VASP 6.6.1 (our patched build): the stress of an ordered supercell, relaxed at the undoped lattice, over the host's stiffness. Against measured lattices, for 17 dopants in Si, Ge, diamond, GaAs, GaSb and two oxides, the median error in the strain over the dopants' density was 0.25 Å³, or 9%, with every sign right, which passed our check. In those oxides, Nb's in SrTiO₃ was 1% too large, and Sn's in In₂O₃ 37% too small. It has no layered host."], "members": [{"member": "3.12% of the Zn sites (6.6×10²⁰ cm⁻³)", "r²SCAN": 1.25}, {"member": "6.25% of the Zn sites (1.3×10²¹ cm⁻³)", "r²SCAN": 1.18}, {"member": "12.5% of the Zn sites (2.6×10²¹ cm⁻³)", "r²SCAN": 1.21}]}]}